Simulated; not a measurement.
{"formula": "Au3SnSb2", "space_group": "I4/mmm", "property": "surface energy and work function", "of": {"face": "(0 0 1)", "termination": "Au, with Sb at 0.20 Å beneath it as cut"}, "method": {"name": "r²SCAN on a slab", "program": "dft", "known_error": "In our r²SCAN tests, work functions were 0.2 eV too low on average and up to 0.7 (37 faces of 16 crystals), and five elements' mean surface energies within 21% of measurement; compounds' are untested."}, "notes": ["The surface stress is rough: in our test on one face of a metal, it went from 0.8 to 1.9 N/m with the mesh and the thickness.", "The cut breaks 12.4 Au–Sb (3.01 Å) bonds per nm², for the two new faces together.", "The slab is bare and stoichiometric. A learned potential (PET-OMat) chose its cut and starting positions, from which r²SCAN relaxed it. A reconstruction may have been missed, and no other thickness was tried.", "The values leave out spin–orbit coupling."], "caution": "Some of these results are doubtful; see the notes after them.", "values": {"surface_energy_J_per_m2": 0.27, "work_function_eV": 4.53, "tensile_surface_stress_averaged_over_directions_N_per_m": 0.3, "outer_atoms_move_out_from_slab_middle_A": {"Au": -0.12}}, "structure": {"cell": {"a": 4.01, "c": 17.399}, "sites": [["Au", "2a", 0, 0, 0], ["Au", "4e", 0, 0, 0.3307], ["Sn", "2b", 0, 0, 0.5], ["Sb", "4e", 0, 0, 0.1577]], "relaxed_in": "r²SCAN", "starting_structure": "a calculated one from the Alexandria database", "slab": {"atoms": 12, "thickness_A": 17.4, "surface_cell": {"a": 4.01, "b": 4.01, "gamma": 90.0}}}, "ground_state": {"method": "r²SCAN", "program": "dft", "energy_above_hull_meV_per_atom": 18, "magnetic_order": "none"}, "notes_on_the_results": {"notes": ["The atoms of so soft a crystal can stay where the learned potential left them, with forces under the limit, so the outer atoms' moves are unsure."]}, "run_times": {"this_property": ["The learned potential PET-OMat, first guess at the structure, which DFT may not use (6 atoms): 12 s on 4 vCPUs (AMD EPYC).", "The learned potential PET-OMat, screening and relaxations of candidate slabs, 3 runs (at most 112 atoms): from 22 s (1 face) to 4.9 min (13 faces) on 16 vCPUs, summing to 6.2 min.", "r²SCAN relaxation in a fixed cell (12 atoms, 81 k-points, cell with vacuum, 4 steps): 28 s on 4 vCPUs (Intel Xeon 6975P-C).", "r²SCAN relaxation in a fixed cell, 4 runs (cell with vacuum): from 23 s (30 atoms, 28 k-points, 5 steps) to 4.2 min (48 atoms, 20 k-points, 6 steps) on 16 vCPUs, summing to 6.8 min.", "r²SCAN single point, 4 runs: from 38 s (12 atoms, 196 k-points, cell with vacuum) to 1.9 min (6 atoms, 1,568 k-points) on 4 vCPUs, summing to 4.7 min.", "r²SCAN single point, 6 runs: from 27 s (12 atoms, 714 k-points) to 2.9 min (48 atoms, 42 k-points, cell with vacuum) on 16 vCPUs, summing to 10 min.", "Together these used 6.5 vCPU-hours.", "These runs were for 5 cuts of its faces together."]}}